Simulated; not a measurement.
{"formula": "Ca2InNbO6", "space_group": "P2_1/c", "property": "the electronic and static permittivities, Born charges and optical vibrations at Γ", "method": {"name": "the dielectric response, starting from the crystal as relaxed in B3LYP", "program": "our DFT code", "run_in": "B3LYP", "by_quantity": ["birefringence: B3LYP, of the electrons alone, at long wavelengths; in size", "refractive index: B3LYP, of the electrons alone, at long wavelengths"], "in_general": "Perturbation theory gives the electronic permittivity and, except in most magnets, the Born charges. Where it can't take the ground state's functional, another stands in. Harmonic vibrations give the ions' part. Against measurements, r²SCAN's electronic permittivity was typically 5% off (HSE06's 2%), at worst 31% high or 66% low, and the top frequency 3%. Across 120 crystals, r²SCAN's static permittivity was typically 4% off below 20, and 21% above. Our DFT code gives the electrons' response and force constants. A repeat uses VASP. Our own scripts take slopes where runs give only forces or Berry phases, impose symmetry and sum rules, find the modes, and apply Gonze and Lee's formulas.", "caveats": ["Our DFT code calculated the response to a field and the vibrations at Γ by perturbation theory in B3LYP, for the relaxed crystal. The force constants come from a coarser k-mesh than usual, and are corrected by the change that r²SCAN shows between the two. The field's k-mesh was a little too coarse. So the response is corrected by two thirds of the change that r²SCAN shows from that mesh to a converged one, since HSE06's electronic permittivity changed by about that share in our tests."]}, "structure": {"cell": {"a": 5.555, "b": 5.754, "c": 9.733, "beta": 124.93}, "sites": [["Ca", "4e", 0.2608, -0.0529, 0.7471], ["In", "2a", 0, 0, 0], ["Nb", "2d", 0.5, 0, 0.5], ["O", "4e", 0.1567, -0.0411, 0.2619], ["O", "4e", 0.2607, 0.1896, 0.551], ["O", "4e", 0.3742, 0.7138, 0.5598]], "relaxed_in": "B3LYP", "starting_structure": "a measured one from the Crystallography Open Database"}, "values": {"electronic_permittivity": 4.16, "static_permittivity": 31.6, "refractive_index": 2.04, "birefringence": 0.022, "lowest_optical_vibration_at_Γ_in_cm⁻¹": 95, "highest_vibration_at_Γ_without_the_longitudinal_shift_in_cm⁻¹": 767, "highest_vibration_at_Γ_with_the_longitudinal_shift_in_cm⁻¹": 767}, "notes_on_the_results": {"notes": ["Our DFT code calculated the response to a field and the vibrations at Γ by perturbation theory in B3LYP, for the relaxed crystal. The force constants come from a coarser k-mesh than usual, and are corrected by the change that r²SCAN shows between the two. The field's k-mesh was a little too coarse. So the response is corrected by two thirds of the change that r²SCAN shows from that mesh to a converged one, since HSE06's electronic permittivity changed by about that share in our tests. Uncorrected, its mean is 4.12.", "Electronic permittivity ε∞, with the ions held: 4.20 along b, and from 4.11 to 4.18 in the plane of a and c, with a mean of 4.16. Well below the gap and above the vibrations, the mean gives a refractive index of 2.040, and the birefringence is 0.022.", "Born charges in e, as means over directions: Ca +2.42, In +3.98, Nb +6.74, O1 −2.59 (principal values −4.09, −1.99 and −1.69), O2 −2.58 (principal values −4.10, −1.88 and −1.77), O3 −2.61 (principal values −4.23, −1.83 and −1.76).", "Static permittivity, with the ions free and the cell held: 25.4 along b, and from 25.2 to 44.2 in the plane of a and c, with a mean of 31.6. Of the 27.4 that the ions add to the mean, 6.71 comes from the vibration at 95 cm⁻¹ (kinetic energy 48% O, 26% In, 14% Ca and 13% Nb) and 3.60 from that at 192 cm⁻¹ (49% O, 36% In and 12% Nb). The polar vibrations' mean frequency, weighted by what each adds and taken over inverse squares, is 147 cm⁻¹.", "Optical vibrations at Γ, without the longitudinal shift, run from 95 to 767 cm⁻¹, and number 57. The lowest one's kinetic energy is 48% O, 26% In, 14% Ca and 13% Nb, and the highest one's 100% O. With the field that a long polar wave brings, the polar vibrations reach 729 cm⁻¹ at most, so the highest frequency is still the 767 of one that isn't polar."]}, "run_times": {"this_calculation": ["Our DFT code, B3LYP DFPT Γ-point phonons with their ground state (20 atoms, 18 k-points): 18 min on 16 vCPUs (AMD EPYC).", "Our DFT code, r²SCAN DFPT Γ-point phonons with their ground state, 2 runs (20 atoms): 5.5 min (18 k-points) and 7.5 min (36 k-points) on 16 vCPUs (Intel Xeon).", "Our DFT code, B3LYP single point (20 atoms, 12 k-points): 28 s on 16 vCPUs (AMD EPYC).", "Our DFT code, B3LYP DFPT permittivity and Born charges with their ground state (20 atoms, 12 k-points): 2.7 min on 16 vCPUs (Intel Xeon).", "Our DFT code, r²SCAN DFPT permittivity and Born charges with their ground state, 2 runs (20 atoms): 32 s (12 k-points) and 1.9 min (36 k-points, 144-point k-mesh for the field's response in a reduced basis) on 16 vCPUs (AMD EPYC).", "Together these used 9.8 vCPU-hours."]}}